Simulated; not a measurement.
{"material": "amorphous Al₅₀B₄₅Zr₅ oxide", "nominal_atomic_percent": {"Al": 19.8, "B": 17.82, "O": 60.4, "Zr": 1.98}, "how_its_cells_were_made": "The learned potential PET-MAD-S 1.6 cooled 6 melts of about 101 atoms (starting temperature 3100 to 3600 K) at 85 to 100 K/ps, with its pressure corrected to DFT's, to 45% of their starting temperature, and then to 300 K in a few ps. VASP, in r²SCAN+rVV10 without spin, then relaxed each glass's atoms and volume at 0 K. Springs kept the hot anions from pairing. So fast a quench leaves more disorder than a real glass has, and the composition may really crystallise or unmix.", "cell": "Number 1 of 6. One cell's values scatter about the glass's.", "atoms_in_the_cell": {"Al": 20, "B": 18, "O": 61, "Zr": 2}, "structure": {"method": "A learned potential's quench, last relaxed in r²SCAN+rVV10 by our DFT code.", "cubic_cell_side_angstrom": 10.579, "positions_angstrom": {"Al": [[0.87, 5.36, 4.67], [3.87, 0.05, 0.93], [1.81, 10.33, 2.64], [9.74, 9.89, 3.29], [4.15, 7.99, 2.83], [8.9, 6.98, 9.23], [9.62, 5.55, 2.82], [8.94, 3.28, 4.77], [7.34, 6.22, 0.92], [3.07, 1.07, 6.79], [10.13, 1.24, 7.12], [7.54, 7.71, 3.6], [1.16, 1.76, 4.98], [0.88, 2.25, 9.38], [1.46, 7.73, 2.46], [5.46, 2.61, 8.31], [2.5, 5.78, 0.87], [2.84, 6.23, 6.29], [6.18, 5.21, 8.97], [4.09, 1.73, 3.73]], "B": [[0.67, 7.58, 10.15], [2.69, 8.45, 8.06], [2.87, 3.67, 7.84], [8.5, 1.58, 3.03], [7.46, 6.45, 5.94], [1.43, 10.01, 10.24], [6.47, 3.55, 0.34], [2.83, 4.06, 4.28], [0.39, 3.94, 1.0], [3.84, 6.45, 8.95], [5.89, 8.66, 1.01], [8.04, 9.19, 0.09], [7.25, 4.28, 6.64], [6.72, 0.85, 4.58], [6.68, 0.33, 7.16], [5.21, 7.2, 5.15], [8.43, 9.38, 7.62], [4.04, 10.28, 8.85]], "O": [[3.88, 3.45, 3.75], [6.09, 6.43, 5.87], [5.65, 7.72, 3.9], [8.44, 7.87, 0.13], [6.74, 9.52, 0.39], [6.46, 0.36, 5.82], [3.16, 6.71, 2.2], [10.0, 2.18, 5.63], [0.69, 0.71, 3.63], [0.41, 9.17, 2.27], [3.36, 5.79, 9.99], [4.77, 9.23, 1.6], [8.83, 10.18, 10.17], [3.78, 2.54, 7.69], [3.32, 0.91, 2.36], [3.39, 9.08, 9.08], [1.69, 4.29, 1.18], [5.58, 3.65, 9.8], [1.31, 1.22, 6.8], [2.68, 8.88, 3.28], [6.61, 1.4, 7.98], [6.25, 4.1, 7.57], [1.27, 7.12, 0.71], [7.99, 5.48, 6.77], [6.0, 7.34, 1.19], [1.82, 8.98, 7.19], [9.76, 4.79, 4.43], [5.15, 6.53, 8.66], [1.37, 0.6, 9.57], [2.72, 5.39, 4.62], [3.21, 4.74, 7.14], [2.92, 7.08, 8.02], [4.42, 0.49, 9.91], [0.02, 6.71, 9.33], [7.49, 3.39, 5.71], [0.14, 2.69, 0.37], [8.21, 7.29, 5.2], [8.1, 6.36, 2.55], [7.23, 2.41, 0.37], [9.82, 1.97, 8.7], [1.81, 3.47, 8.63], [6.59, 4.63, 1.1], [7.68, 5.78, 9.67], [3.03, 1.26, 5.06], [5.75, 1.23, 3.74], [4.2, 0.02, 7.55], [1.01, 6.48, 6.08], [0.73, 8.91, 9.79], [9.08, 0.82, 2.04], [3.96, 7.39, 5.55], [8.21, 9.11, 2.98], [10.34, 9.13, 4.86], [9.9, 4.69, 1.34], [0.53, 6.45, 3.25], [8.57, 2.91, 3.09], [8.06, 0.89, 4.17], [8.85, 8.06, 7.82], [2.23, 9.97, 0.79], [7.13, 9.7, 7.7], [9.45, 10.19, 7.18], [1.55, 3.49, 4.55]], "Zr": [[0.05, 8.28, 6.46], [8.92, 1.51, 0.09]]}}, "density": {"method": "The volume that VASP's r²SCAN+rVV10 gave after the learned potential's quench.", "known_error": "It was 4% from the measured density (root mean square) in 45 oxide glasses and dense films.", "g_per_cm3": 2.65}, "thermal_conductivity": {"method": "Calculated by the harmonic theory of Allen and Feldman, in r²SCAN+rVV10 without spin, by our plane-wave PAW DFT code. That relaxed the cell's atoms again at its volume, to 0.003 eV/Å, and found its force constants by perturbation theory, at 500 eV and Γ. They were interpolated to 4×4×4 wavevectors, with the long-ranged forces of the Born charges. A mode's diffusivity sums its couplings to the others by the heat flux, and we gave that sum's delta function a Gaussian's standard deviation of 1.7 meV, which is four spacings of the lower half of the modes. The modes have Bose–Einstein statistics, and the structure is frozen at every temperature. Anharmonicity, the long free paths of sound waves, any electrons' heat and a film's interfaces are left out.", "known_error": "It usually reads low, and it failed its check on films. For about 55 bulk oxide glasses at room temperature, it gave a median 0.8 of the measured value, and 0.65 to 1.1 for eight in ten. About a quarter of those were measured as diffusivities, which we multiplied by our own heat capacities. For 19 oxide and nitride films the median was 0.8 too, but that range was 0.5 to 1.6, and it predicted the changes between one laboratory's films no better than assuming none. In–Zn and In–Ga–Zn oxides read 0.45 to 0.75, and no oxide of Hf or Zr could be checked. Other temperatures are nearly unchecked, and the cold values can be much lower still, as Si₃N₄'s was at 100 K.", "cautions": ["Some of these results are doubtful; see the notes after them."], "at_300_k_w_per_m_k": 0.818, "along_x_y_and_z_at_300_k_w_per_m_k": [0.797, 0.802, 0.856], "by_temperature_w_per_m_k": {"100 K": 0.395, "150 K": 0.551, "200 K": 0.666, "250 K": 0.753, "300 K": 0.818, "400 K": 0.909, "500 K": 0.966, "600 K": 1.0}, "notes_on_the_results": {"cautions": ["In this cell, some interpolated modes away from Γ are imaginary, and are left out."]}}, "dielectric_response": {"method": "Perturbation theory in r²SCAN+rVV10 by our DFT code, on a shifted 2×2×2 mesh, with the ions' part from the harmonic modes at Γ. One soft mode can dominate that part in a cell.", "known_error": "These weren't themselves checked against measurements. In 356 oxide cells both constants were a median 2% above those of a method in VASP, whose static constant erred by about 25% against measured oxides. That one was 1.6 to 1.8 times too high for five of nine films with much La or Zr, and only 0.4 to 0.6 of the four highest measured constants, those of Nb₂O₅, SrTa₂O₆, LaLuO₃ and a bismuth borate.", "electronic_dielectric_constant": 2.57, "static_dielectric_constant": 6.04, "mean_born_charges_e": {"Al": 2.76, "B": 2.2, "O": -1.7, "Zr": 4.3}}, "run_times": ["r²SCAN+rVV10 relaxation, perturbation theory with a field and Allen–Feldman sums in our DFT code (101 atoms): 384 s on 16 vCPUs (AMD EPYC)."]}